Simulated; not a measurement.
{"formula": "ZnCr2VO6", "space_group": "P1", "property": "effective masses", "method": {"name": "r²SCAN+U without spin–orbit coupling or phonons, as the bare bands' conductivity masses, averaged over each edge's carriers at 300 K", "program": "The DFT code and BoltzTraP2 26.3.1"}, "notes": ["A carrier's mass is the harmonic mean over directions.", "The distance to the next band is the least at one k-point, among the states within 0.1 eV of the edge.", "A density-of-states mass is that of one band with both spins which would hold as many carriers.", "The moments are held in their order, which a real crystal may have lost at 300 K. Another order, even of nearly the same energy, can halve or double a heavy mass.", "These masses can depend strongly on the U, and with the same U two codes differed by a quarter in one of our tests. Real carriers in such a crystal may hop as small polarons, which are left out.", "Coordinates of k are in the reciprocal axes of the conventional cell.", "The remaining notes are on the crystal's structure and ground state.", "In our tests on oxides, the gap in r²SCAN with a U missed measured ones by 0.5 eV on average, and was about as often too wide as too narrow.", "r²SCAN+U can choose the wrong magnetic order, or give one to a crystal that really has none."], "caution": "Some of these results are doubtful; see the notes after them.", "values": {"electron_mass_mₑ": 5.5, "electron_masses_by_direction_mₑ": {"at 13° from [111]": 2.7, "at 15° from b": 7.9, "at 22° from [11−1]": 22}, "electron_density_of_states_mass_mₑ": 6.1, "effective_density_of_conduction_states_at_300_K_per_cm3": 3.7e+20, "conduction_bottom_at": "zone-boundary point k = (0.5, 0, 0)", "distance_to_the_next_conduction_band_of_its_spin_eV": 0.14, "distance_to_the_conduction_bottom_of_the_other_spin_eV": 0.72, "hole_mass_mₑ": 5.5, "hole_masses_by_direction_mₑ": {"at 8° from c": 2.3, "at 5° from the normal to the ac plane": 13, "at 28° from [101]": 29}, "hole_density_of_states_mass_mₑ": 7.1, "effective_density_of_valence_states_at_300_K_per_cm3": 4.7e+20, "valence_top_at": "near k = (0.46, −0.31, 0.08)", "distance_to_the_next_valence_band_of_its_spin_eV": 0.51, "distance_to_the_valence_top_of_the_other_spin_eV": 1.6}, "structure": {"cell": {"a": 4.979, "b": 5.024, "c": 5.366, "alpha": 90.88, "beta": 117.24, "gamma": 119.24}, "sites": [["Zn", "1a", 0, 0, 0], ["Cr", "1a", 0.4422, 0.2138, 0.6467], ["Cr", "1a", 0.4506, 0.7221, 0.158], ["V", "1a", 0.0416, 0.5201, 0.5526], ["O", "1a", 0.2692, 0.9262, 0.8613], ["O", "1a", 0.274, 0.8085, 0.3874], ["O", "1a", 0.5286, 0.5985, 0.8545], ["O", "1a", 0.5962, 0.4493, 0.3812], ["O", "1a", 0.9495, 0.1252, 0.3627], ["O", "1a", 0.9512, 0.3383, 0.8604]], "relaxed_in": "r²SCAN+U (U = 1 eV on Cr and 1 eV on V)", "starting_structure": "a calculated one from the Alexandria database"}, "ground_state": {"method": "r²SCAN+U", "program": "dft", "energy_above_hull_meV_per_atom": 76, "magnetic_order": "ferromagnetic", "kind_of_order_is_decided_in_this_method": false}, "notes_on_the_results": {"notes": ["The gap of these bands, 0.95 eV, is well under HSE06's, 2.46, but HSE06 can overstate the gaps of such compounds, so either may be the nearer.", "The remaining notes are on the crystal's structure and ground state.", "The magnetic order is undecided, since the lowest states are too close to rank with confidence.", "The gap depends on the order: in r²SCAN+U and on the same k-points, another state, with opposed spins and no net moment, has a gap that is 0.30 eV wider."], "on_the_method": {"known_error": "We have no test on magnets or on bands as narrow as its electrons' and holes', whose masses depend strongly on the functional and the U, and whose real carriers often hop as small polarons."}}, "run_times": {"this_property": ["r²SCAN+U single point with band energies, 5 runs (10 atoms, 448 k-points, spin-polarised): from 26 s (bands at 1 k-point) to 43 s (bands at 320 k-points) on 16 vCPUs (AMD EPYC), summing to 3.2 min.", "BoltzTraP2, band interpolation and Boltzmann transport (10 atoms, 3 bands, 536 irreducible k-points): 5 s on 4 vCPUs (AMD EPYC).", "Together these used 51 vCPU-minutes."]}}